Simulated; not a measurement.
{"material": "amorphous SiO₂/largely crystalline HfO₂ with an oxide layer of 75% Ti and 25% Ga", "family": "dipole layers between amorphous silica and largely crystalline hafnia", "design": {"dopant": "Ga", "codopant": "Ti", "share": 75}, "added_cations_1e14_per_cm2": {"Ga": 1.81, "Ti": 5.44}, "method": "Learned potentials made this structure. NEP89 quenched the two films, and PET-MAD relaxed them, and then, with every mass set to 25 u, melted the middle of the stack at 5000 K, held it at 3200 K for 4.5 ps, cooled it to 1400 K in 9 ps and then to 100 K, and relaxed it. r²SCAN at 500 eV (PAW, Γ point, dipole correction) then relaxed it for up to 12 steps, towards 0.12 eV/Å. Atoms tagged 0 stayed where the potentials put them, and those tagged 2 moved as one body. The undoped stacks' and crystalline oxides' values were calculated beforehand in the DFT code, with the same PAW files. A threshold shift is the vacuum step of a blank, which is the same stack with a layer of HfO₂, less this stack's.", "check_against_measurements": "This method missed its check: for six elements, differences between mean shifts were 0.32 V off, where 0.25 was allowed and predicting no change gives 0.44. That supports a large change's direction, and not its size. The other quantities are unchecked. No measured shift was compared for Ga. Measured with Ti alone, in other stacks: about +0.25 V for 1 nm of its oxide (Maeng et al., Applied Physics Letters 96, 082905, 2010).", "limits": "There is no silicon channel, gate metal or fixed charge, and the layer was put at the interface by hand. The potentials have no explicit long-range electrostatics. PET-MAD's energies favour large dipoles more than r²SCAN's do, so it probably exaggerates differences between layers. The slab's free faces can set its gap. The melt's height is fixed by an assumed volume for each oxide, which the added thickness mostly repeats.", "note": "This is one small glass. Its step scatters from glass to glass by 0.6 to 1.2 V, depending on the layer, so only the mean of many is a prediction. A state's shares are as the DFT code divides it among the atoms, and another division would give other shares.", "zero_of_the_shifts": "The blank only adds HfO₂ to HfO₂, which should shift nothing, yet its vacuum step lies 0.26 ± 0.05 V from that of the stack with no layer, for an unknown cause. So the zero of these shifts is unsure by about that much, and those from the blank were mostly more negative than the measured ones.", "threshold_shift_of_all_cells_V": {"mean": 0.003, "standard_error": 0.065, "cells": 126, "mean_from_the_stack_with_no_layer": 0.259}, "r2SCAN": {"vacuum_step_hafnia_less_silica_eV": -2.165, "slab_gap_eV": 3.492, "highest_filled_state_shares": {"O": 0.95, "Si": 0.03, "Hf": 0.0, "Ti": 0.02, "Ga": 0.0}, "lowest_empty_state_shares": {"O": 0.21, "Si": 0.01, "Hf": 0.02, "Ti": 0.75, "Ga": 0.01}, "threshold_shift_V": 0.595, "largest_force_left_eV_per_angstrom": 0.061, "dopants": {"Ga": {"effective_coordination_number": 3.85, "oxygen_bond_angstrom": 1.825, "share_of_its_oxygens_on_Si": 0.29, "share_of_its_oxygens_on_Hf": 0.57}, "Ti": {"effective_coordination_number": 4.19, "oxygen_bond_angstrom": 1.85, "share_of_its_oxygens_on_Si": 0.45, "share_of_its_oxygens_on_Hf": 0.41}}, "Si_O_Si_bridges": 42, "oxygens_on_one_Si": 13, "O_O_bonds": 0}, "structure_from_the_learned_potentials": {"cell_angstrom": [10.5, 10.5, 29.0], "elements": "O Si Si O O Si Si O O Si O O O O O O Si Si O O O O O Si O O O O O Si O O Si Si Si O O O O O Si O Si O O Si O Si O O O O O O Si Si Si O Si O Si O O O O O Si Si Si O O O O O O O Hf O O Hf Hf O Hf O Hf O O Hf O O O Hf O O Hf O Hf O O Hf O O O O Hf O O O Hf Hf O O O Hf O Hf O Hf O O O Hf O Hf O Hf O O O Hf O O Hf O O Hf O Hf O O O Hf O O O Ti O O O Ti O O Ti Ti O O Ga O O O O Ti O O Ti Ga O", "tags": "01110110100100100000110011110000010110001101001101000110001101001101100012212112121121211212222111121122221221122221211121122112121112212211212211111111111111111111111", "positions_angstrom": [[3.617, 1.126, 7.442], [0.131, 0.482, 11.661], [7.876, 1.295, 11.875], [7.105, 8.429, 12.76], [2.63, 7.328, 5.616], [7.381, 7.127, 11.898], [2.756, 1.622, 11.6], [6.095, 4.151, 5.853], [7.735, 5.947, 12.993], [1.507, 3.139, 6.238], [9.418, 0.23, 6.07], [1.946, 8.269, 10.069], [2.141, 4.634, 6.0], [0.182, 6.115, 6.062], [6.156, 3.143, 10.262], [10.441, 2.784, 5.906], [6.279, 2.517, 6.043], [1.749, 6.162, 6.392], [7.219, 9.412, 6.921], [8.988, 1.961, 7.992], [3.358, 0.164, 11.872], [7.914, 2.871, 12.222], [2.459, 2.173, 5.342], [8.832, 9.543, 7.022], [5.488, 4.471, 12.542], [3.482, 2.803, 12.411], [8.536, 7.536, 10.864], [10.45, 0.984, 10.13], [9.32, 8.074, 6.626], [2.61, 7.685, 8.711], [4.846, 8.746, 6.383], [6.202, 2.205, 7.642], [6.778, 5.261, 6.843], [7.704, 5.714, 14.674], [9.443, 6.507, 6.998], [7.887, 0.986, 10.265], [6.596, 0.688, 12.641], [1.699, 2.822, 7.833], [9.465, 6.393, 8.629], [7.808, 2.2, 5.591], [1.152, 7.878, 11.538], [6.119, 6.564, 10.943], [3.26, 8.761, 6.159], [0.378, 6.558, 10.866], [5.09, 1.649, 5.326], [9.194, 1.832, 6.368], [2.823, 1.795, 9.99], [3.746, 9.158, 12.195], [9.324, 9.931, 8.521], [8.535, 4.989, 10.638], [3.969, 6.852, 9.025], [2.619, 8.9, 7.637], [6.53, 4.688, 8.343], [0.443, 9.388, 11.881], [4.039, 4.156, 13.112], [3.077, 2.262, 8.47], [6.088, 8.315, 7.289], [6.265, 6.781, 6.798], [9.412, 6.299, 10.232], [1.254, 1.507, 12.194], [3.602, 1.123, 5.812], [2.913, 5.328, 13.065], [8.343, 5.433, 6.499], [1.749, 6.509, 7.999], [9.246, 0.655, 12.492], [0.579, 7.346, 13.18], [5.746, 3.326, 8.72], [9.128, 0.882, 9.212], [5.151, 7.504, 9.989], [5.972, 8.356, 8.921], [3.092, 10.142, 5.309], [4.138, 3.494, 8.57], [1.395, 9.468, 20.067], [0.223, 7.891, 21.668], [0.272, 9.643, 23.622], [9.41, 10.024, 19.665], [1.638, 9.641, 22.147], [6.306, 8.168, 17.51], [0.436, 0.27, 17.486], [6.887, 2.634, 22.166], [10.023, 8.089, 19.511], [5.476, 0.889, 21.677], [2.052, 0.489, 16.39], [4.218, 3.202, 19.474], [9.478, 4.385, 23.258], [1.378, 2.811, 19.996], [8.331, 9.638, 23.688], [9.681, 4.301, 19.576], [7.998, 4.33, 18.619], [7.998, 4.384, 21.879], [6.424, 6.187, 19.994], [6.887, 6.135, 22.166], [3.074, 9.639, 23.682], [8.332, 6.138, 23.688], [1.638, 2.64, 22.145], [5.7, 1.9, 16.003], [2.665, 7.941, 19.468], [4.197, 3.972, 14.784], [2.076, 2.331, 15.959], [6.89, 9.636, 22.161], [6.932, 9.59, 20.094], [4.156, 9.376, 19.813], [5.517, 2.634, 23.638], [5.471, 4.384, 21.679], [1.637, 6.141, 22.147], [2.753, 7.891, 21.863], [2.238, 6.065, 20.108], [8.001, 7.886, 21.874], [9.477, 7.887, 23.257], [6.157, 4.3, 19.267], [9.478, 6.258, 19.974], [5.472, 7.88, 21.679], [8.331, 2.634, 23.691], [9.479, 0.888, 23.256], [5.518, 6.133, 23.638], [0.574, 0.859, 19.337], [0.221, 4.39, 21.666], [4.222, 1.055, 19.726], [2.623, 0.958, 18.641], [0.995, 7.75, 15.593], [0.274, 2.64, 23.623], [0.08, 6.343, 16.714], [9.124, 7.801, 17.629], [4.22, 4.388, 23.26], [5.516, 9.637, 23.629], [2.494, 4.3, 19.145], [6.831, 2.536, 20.105], [2.755, 0.889, 21.861], [3.095, 4.823, 17.382], [4.22, 7.887, 23.26], [1.277, 10.212, 14.685], [3.954, 10.228, 16.555], [7.831, 0.816, 19.309], [2.751, 4.393, 21.864], [0.273, 6.138, 23.624], [5.776, 8.079, 19.486], [0.226, 0.894, 21.666], [4.221, 0.887, 23.258], [5.673, 4.797, 17.256], [5.732, 0.834, 18.524], [8.004, 0.887, 21.871], [5.039, 6.673, 16.592], [3.074, 2.64, 23.674], [3.074, 6.141, 23.679], [3.602, 6.939, 15.269], [2.152, 6.585, 14.198], [4.563, 9.242, 13.583], [4.654, 8.648, 10.985], [1.079, 7.592, 18.291], [7.026, 4.21, 11.478], [6.551, 9.718, 15.417], [7.29, 4.175, 14.865], [8.0, 8.906, 16.605], [6.275, 9.712, 13.634], [0.487, 4.763, 18.138], [6.567, 6.703, 15.291], [5.836, 3.655, 15.738], [7.839, 0.006, 17.427], [9.099, 5.996, 15.458], [2.623, 8.017, 12.449], [9.423, 2.125, 19.337], [0.194, 8.849, 14.339], [4.194, 7.134, 18.456], [1.339, 5.273, 15.311], [5.634, 0.304, 16.7], [2.585, 4.009, 15.844], [9.056, 9.013, 15.103]]}, "structure_after_r2SCAN": {"cell_angstrom": [10.5, 10.5, 29.0], "elements": "O Si Si O O Si Si O O Si O O O O O O Si Si O O O O O Si O O O O O Si O O Si Si Si O O O O O Si O Si O O Si O Si O O O O O O Si Si Si O Si O Si O O O O O Si Si Si O O O O O O O Hf O O Hf Hf O Hf O Hf O O Hf O O O Hf O O Hf O Hf O O Hf O O O O Hf O O O Hf Hf O O O Hf O Hf O Hf O O O Hf O Hf O Hf O O O Hf O O Hf O O Hf O Hf O O O Hf O O O Ti O O O Ti O O Ti Ti O O Ga O O O O Ti O O Ti Ga O", "tags": "01110110100100100000110011110000010110001101001101000110001101001101100012212112121121211212222111121122221221122221211121122112121112212211212211111111111111111111111", "positions_angstrom": [[3.617, 1.126, 7.442], [0.107, 0.403, 11.656], [7.864, 1.23, 11.855], [7.051, 8.304, 12.724], [2.63, 7.328, 5.616], [7.382, 7.022, 11.852], [2.722, 1.52, 11.558], [6.095, 4.151, 5.853], [7.699, 5.811, 12.923], [1.507, 3.139, 6.238], [9.418, 0.23, 6.07], [1.929, 8.257, 10.06], [2.141, 4.634, 6.0], [0.182, 6.115, 6.062], [6.164, 3.096, 10.25], [10.441, 2.784, 5.906], [6.279, 2.517, 6.043], [1.749, 6.162, 6.392], [7.219, 9.412, 6.921], [8.988, 1.961, 7.992], [3.281, 0.031, 11.741], [7.926, 2.799, 12.227], [2.459, 2.173, 5.342], [8.832, 9.543, 7.022], [5.465, 4.412, 12.495], [3.513, 2.647, 12.381], [8.599, 7.438, 10.903], [10.435, 0.958, 10.144], [9.32, 8.074, 6.626], [2.61, 7.685, 8.711], [4.846, 8.746, 6.383], [6.202, 2.205, 7.642], [6.778, 5.261, 6.843], [7.638, 5.534, 14.586], [9.443, 6.507, 6.998], [7.874, 0.956, 10.244], [6.562, 0.618, 12.582], [1.699, 2.822, 7.833], [9.465, 6.393, 8.629], [7.808, 2.2, 5.591], [1.127, 7.794, 11.491], [6.161, 6.482, 10.855], [3.26, 8.761, 6.159], [0.429, 6.446, 10.796], [5.09, 1.649, 5.326], [9.194, 1.832, 6.368], [2.787, 1.768, 9.968], [3.691, 9.061, 12.159], [9.324, 9.931, 8.521], [8.558, 4.893, 10.6], [3.969, 6.852, 9.025], [2.619, 8.9, 7.637], [6.53, 4.688, 8.343], [0.404, 9.298, 11.863], [4.015, 4.044, 13.024], [3.077, 2.262, 8.47], [6.088, 8.315, 7.289], [6.265, 6.781, 6.798], [9.44, 6.203, 10.214], [1.24, 1.411, 12.206], [3.602, 1.123, 5.812], [2.86, 5.183, 12.943], [8.343, 5.433, 6.499], [1.749, 6.509, 7.999], [9.215, 0.559, 12.477], [0.521, 7.206, 13.088], [5.746, 3.326, 8.72], [9.124, 0.877, 9.204], [5.173, 7.456, 9.963], [5.972, 8.356, 8.921], [3.092, 10.142, 5.309], [4.138, 3.494, 8.57], [1.162, 9.212, 19.926], [-0.038, 7.647, 21.529], [0.011, 9.398, 23.484], [9.188, 9.773, 19.531], [1.377, 9.396, 22.009], [6.166, 7.944, 17.41], [0.243, 0.073, 17.333], [6.626, 2.389, 22.028], [9.82, 7.846, 19.357], [5.214, 0.644, 21.539], [1.927, 0.323, 16.322], [3.998, 2.956, 19.326], [9.218, 4.14, 23.12], [1.144, 2.566, 19.86], [8.07, 9.394, 23.549], [9.482, 4.054, 19.42], [7.785, 4.08, 18.5], [7.737, 4.139, 21.741], [6.185, 5.946, 19.864], [6.626, 5.89, 22.027], [2.812, 9.394, 23.543], [8.072, 5.894, 23.549], [1.377, 2.395, 22.006], [5.634, 1.694, 15.837], [2.471, 7.704, 19.339], [4.132, 3.84, 14.698], [2.007, 2.157, 15.894], [6.629, 9.391, 22.023], [6.698, 9.361, 19.967], [3.945, 9.153, 19.69], [5.256, 2.39, 23.5], [5.21, 4.139, 21.541], [1.376, 5.896, 22.009], [2.492, 7.647, 21.725], [2.051, 5.823, 19.974], [7.74, 7.641, 21.736], [9.216, 7.642, 23.119], [5.942, 4.068, 19.125], [9.287, 6.009, 19.823], [5.212, 7.635, 21.54], [8.07, 2.389, 23.553], [9.218, 0.643, 23.118], [5.256, 5.888, 23.5], [0.358, 0.613, 19.189], [-0.04, 4.145, 21.528], [4.038, 0.821, 19.594], [2.42, 0.707, 18.527], [0.917, 7.573, 15.482], [0.013, 2.396, 23.485], [0.023, 6.129, 16.563], [8.976, 7.571, 17.483], [3.959, 4.144, 23.121], [5.255, 9.392, 23.49], [2.272, 4.06, 19.004], [6.59, 2.294, 19.974], [2.494, 0.644, 21.723], [2.925, 4.638, 17.288], [3.959, 7.643, 23.121], [1.198, 10.056, 14.596], [3.826, 10.053, 16.438], [7.622, 0.581, 19.191], [2.49, 4.148, 21.725], [0.012, 5.894, 23.486], [5.563, 7.851, 19.346], [-0.035, 0.649, 21.527], [3.96, 0.642, 23.12], [5.513, 4.577, 17.128], [5.54, 0.619, 18.386], [7.743, 0.642, 21.733], [4.938, 6.471, 16.471], [2.813, 2.395, 23.536], [2.813, 5.897, 23.54], [3.528, 6.784, 15.151], [2.081, 6.43, 14.075], [4.478, 9.223, 13.555], [4.683, 8.533, 11.03], [0.906, 7.343, 18.162], [7.047, 4.134, 11.462], [6.436, 9.493, 15.318], [7.233, 3.995, 14.777], [7.875, 8.69, 16.475], [6.21, 9.621, 13.536], [0.305, 4.512, 17.994], [6.509, 6.518, 15.216], [5.767, 3.459, 15.614], [7.661, -0.215, 17.317], [9.05, 5.811, 15.314], [2.585, 7.904, 12.418], [9.205, 1.88, 19.197], [0.111, 8.707, 14.248], [3.998, 6.949, 18.291], [1.27, 5.09, 15.171], [5.51, 0.11, 16.562], [2.506, 3.835, 15.714], [8.965, 8.852, 15.008]]}, "run_times": ["melt and quench of 2 cells with the learned potential PET-MAD, 64 runs (167 atoms): 2,525 to 5,817 s each on 4 vCPUs (AMD EPYC, Intel Xeon).", "r²SCAN relaxation, 128 runs (167 atoms): 104 to 1,191 s each on 16 vCPUs (AMD EPYC, Intel Xeon).", "HSE06 single point, 4 runs (167 atoms): 773 to 1,158 s each on 16 vCPUs (Intel Xeon)."]}